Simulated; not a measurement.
{"formula": "Mg2TaWO6", "space_group": "R3", "property": "magnetic ordering temperature, exchange couplings and magnons", "method": {"name": "r²SCAN+U (U = 3 eV on W) fit to collinear orders' energies, with a classical Monte Carlo", "program": "The DFT code and UppASD 6.0.2", "known_error": "On oxides and fluorides with a U it was mostly too low, and came within a quarter of the measured ordering temperature for 7 of 9 in our first test but only 1 of 11 in a second, where it gave 0.1 to 2 times the measured one, and it was far too high for a ferromagnetic iodide."}, "notes": ["The couplings are from the energies of collinear orders, with the relaxed crystal held. 18 runs were made, in cells of up to 40 atoms. The k-meshes have 24 to 49 points.", "The magnons are from linear spin-wave theory without anisotropy.", "The Curie–Weiss temperature is much rougher than an ordering temperature, and can have the wrong sign where couplings compete.", "A coupling's neighbours are the number of such pairs that an atom of its first site has, on average.", "With the same couplings, quantum spins S would have mean-field and Curie–Weiss temperatures (S + 1)/S times as large as these classical ones.", "With a U the couplings and magnons may still be too strong. Classical spins order too low, which can hide that in the temperature.", "The values leave out spin–orbit coupling.", "The remaining notes are on the crystal's structure and ground state.", "The gap in r²SCAN+U may be too narrow, but a U on Mo or W can also open a gap in a crystal that is really a metal.", "The magnetic orders were compared without spin–orbit coupling, which is strong on W, and can change which is lowest.", "r²SCAN+U can choose the wrong magnetic order, or give one to a crystal that really has none."], "caution": "The crystal's structure or ground state is in some doubt; see the notes after the results.", "values": {"neel_temperature_K": 17, "mean_field_temperature_K": 21, "curie_weiss_temperature_K": -24, "model_keeps_the_order": true, "magnon_bandwidth_meV": 3.8, "fastest_magnon_speed_km_per_s": 2.7, "slowest_magnon_speed_km_per_s": 1.6, "mean_spins_with_what_they_induce_μB": {"W": 3.0}, "chief_couplings": [{"pair": "W–W", "distance_Å": 5.23, "neighbours": 6, "spins": "parallel", "J_meV": -0.03}, {"pair": "W–W", "distance_Å": 5.59, "neighbours": 6, "spins": "opposed", "J_meV": -0.63}, {"pair": "W–W", "distance_Å": 7.65, "neighbours": 6, "spins": "opposed", "J_meV": -0.33}, {"pair": "W–W", "distance_Å": 9.06, "neighbours": 6, "spins": "parallel", "J_meV": -0.03}]}, "structure": {"cell": {"a": 5.23, "c": 14.097}, "sites": [["Mg", "3a", 0, 0, 0], ["Mg", "3a", 0, 0, 0.4964], ["Ta", "3a", 0, 0, 0.2049], ["W", "3a", 0, 0, 0.7041], ["O", "9b", 0.0282, 0.6885, 0.2732], ["O", "9b", 0.0404, 0.3709, 0.7778]], "relaxed_in": "r²SCAN+U (U = 3 eV on W)", "starting_structure": "a calculated one from the Alexandria database"}, "ground_state": {"method": "r²SCAN+U", "program": "dft", "energy_above_hull_meV_per_atom": 113, "magnetic_order": "antiferromagnetic"}, "notes_on_the_results": {"notes": ["They are fitted to E = −Σ J e·e over pairs of unit vectors, so a positive J favours parallel spins. There are 6 couplings, out to 9.3 Å, which take in those of longer bonds. Of the couplings, 2 are too small to tell from none, and taken as none. The fit misses the energies by 0.02 meV per spin, where those energies span 5.7 meV per spin.", "All of one atom's couplings add up to: W +5.37 meV. In such a sum each counts as positive where it favours this order. In the model, parallel spins lie 5.7 meV per spin above this order, with the structure held.", "In the model this order is stable against every small turn, so no spiral, canting or other order lies lower.", "The remaining notes are on the crystal's structure and ground state.", "Learned potentials relaxed some other structures of this formula and put them higher, and DFT didn't calculate them, so one may still be lower.", "The lowest calculated mixture of competing phases rests on the fitted energy of W, with which that metal's compounds are usually off by 0.1 eV for each of its atoms, and seldom by over 0.3. Alloys and other metal-rich compounds of W are left out in r²SCAN+U, and one of them might lower the mixture."]}, "run_times": {"this_property": ["r²SCAN+U single point, 2 runs (20 atoms, 49 k-points, spin-polarised): 16 to 17 s each on 4 vCPUs (AMD EPYC).", "r²SCAN+U single point, 16 runs (spin-polarised): from 12 s (20 atoms, 48 k-points) to 29 s (40 atoms, 24 k-points) on 16 vCPUs (AMD EPYC), summing to 5.8 min.", "UppASD, classical Heisenberg Monte Carlo temperature scan with the model's ground state and spin waves (2 spins and 24 couplings per cell, supercells of some thousands of spins): 21 s on 16 vCPUs (AMD EPYC).", "Together these used 1.7 vCPU-hours."]}}